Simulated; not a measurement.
{"formula": "Ba2AgGa3Al4", "space_group": "P-4m2", "property": "pair of antisites", "of": {"defect": "Ag and Ga on each other's sites", "charge": 0}, "method": {"name": "r²SCAN supercell, relaxed in a fixed cell", "program": "dft", "known_error": "It wasn't checked against measurement; in our tests larger cells changed it by up to 0.52 eV, and may change it by more where the two atoms aren't neighbours or leave their sites."}, "notes": ["Two nearby atoms of unlike elements, from among Ag, Al, Ba and Ga, were exchanged in a supercell of 50 atoms that repeats every 10.1 Å, and all atoms were relaxed in the fixed cell.", "An element's sites are numbered in the order in which the structure lists them."], "structure": {"cell": {"a": 4.531, "c": 11.118}, "sites": [["Ba", "2g", 0, 0.5, 0.2521], ["Ag", "1a", 0, 0, 0], ["Ga", "1b", 0.5, 0.5, 0], ["Ga", "2g", 0, 0.5, 0.6317], ["Al", "1c", 0.5, 0.5, 0.5], ["Al", "1d", 0, 0, 0.5], ["Al", "2g", 0, 0.5, 0.8745]], "relaxed_in": "r²SCAN", "starting_structure": "a calculated one from the Alexandria database"}, "values": {"energy_to_exchange_two_nearby_atoms_eV": -0.05}, "ground_state": {"method": "r²SCAN", "program": "dft", "energy_above_hull_meV_per_atom": 30, "magnetic_order": "none"}, "notes_on_the_results": {"notes": ["The cheapest pair that stays exchanged is Ag–Ga1 (3.20 Å), whose exchange takes −0.05 eV. Since that is below zero, the crystal is lower with some atoms exchanged than in this order.", "The mean distance to the atoms that were nearest to each site goes from 2.66 to 2.66 Å with Ga on Ag's site (4 Al) and from 2.66 to 2.67 Å with Ag on Ga1's site (4 Al).", "A learned potential (PET-OMat) gave DFT its first guesses, and found no other low minimum by pushing the atoms around this pair, leaving aside any in which it goes back. Also relaxed: Al3–Ga1 (2.66 Å), 0.02 eV higher; Ag–Ga2 (4.68 Å), 0.02 eV higher; Ag–Al2 (5.56 Å), 0.06 eV higher; Ag–Al3 (2.66 Å), 0.10 eV higher; Ag–Al1 (6.42 Å), 0.10 eV higher; Al3–Ga2 (2.70 Å), 0.14 eV higher; Al1–Ga1 (5.56 Å), 0.15 eV higher; Al2–Ga1 (6.42 Å), 0.15 eV higher; Al1–Ga2 (2.70 Å), 0.22 eV higher; Al2–Ga2 (2.70 Å), 0.22 eV higher; Al2–Ba (5.77 Å), 3.60 eV higher; Al1–Ba (5.77 Å), 3.63 eV higher; and 3 more. Part of that comparison is only on the relaxation's coarser k-points. Ag–Ba (3.60 Å), Al1–Ba (3.57 Å), Al2–Ba (3.57 Å), Al3–Ba (3.50 Å), Ba–Ga2 (3.45 Å) and Ba–Ga1 (3.60 Å) don't count, since on relaxing one of the two atoms goes back to its own site. A further pair was relaxed only with that potential, which puts Ba–Ga2 (4.22 Å) higher, though it can misrank them."]}, "run_times": {"this_property": ["The learned potential PET-OMat, relaxations of a supercell with an antisite pair, 2 runs (50 atoms): 46 s (6 defect positions) and 77 s (17 defect positions) on 16 vCPUs.", "r²SCAN relaxation in a fixed cell, 27 runs (50 atoms, 18 k-points): from 25 s (4 steps) to 5.3 min (17 steps) on 16 vCPUs, summing to 44 min.", "r²SCAN single point, 60 runs (50 atoms): from 34 s (18 k-points, spin-polarised) to 7.0 min (144 k-points) on 16 vCPUs, summing to 2.0 h.", "r²SCAN single point, 2 runs (10 atoms): 21 s (90 k-points) and 2.3 min (720 k-points) on 4 vCPUs (Intel Xeon).", "Together these used 45 vCPU-hours.", "Its runs, timed or not, include those on the perfect crystal."]}}